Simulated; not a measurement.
{"formula": "Sr3Ni2Zn4", "space_group": "C2/m", "property": "relaxed structure and formation energy", "method": {"name": "r²SCAN", "program": "dft", "known_error": "On alloys and other crystals with few anions or none in our tests, it missed measured formation enthalpies by 0.05 eV per atom and volumes by 1.5% on average. Its competing phases and elements may have used any of our builds. Put on one zero, their energies agreed within 0.13 meV per atom in nine of ten, but about one magnetic run in fifty ended in another state."}, "notes": ["A learned potential took the relaxation's first steps, and DFT finished it. No distortion of lower symmetry was looked for, except any that an order of spins or orbitals brings, so the crystal may be unstable against one.", "The hull is built from a list of measured and predicted phases of these elements, in the same method. Most of those were relaxed by a learned potential and then loosely by DFT, which in a few left the potential's cell as it was.", "In our tests the cohesive energies of 22 transition metals missed by 0.4 eV per atom on average, and a compound carries its elements' errors in proportion.", "The states at the Fermi level are averaged over about 0.1 eV.", "A label such as Sr1 counts that element's sites, in the structure's order.", "The formation energy is relative to fcc Sr (ferromagnetic in r²SCAN, unlike the real metal; the moments lower that metal by about 8 meV per Sr atom), ferromagnetic fcc Ni and hcp Zn.", "Our list of phases has no other structure of this formula, so none was compared."], "values": {"formation_energy_eV_per_atom": -0.144, "energy_above_hull_meV_per_atom": 79, "cohesive_energy_eV_per_atom": 2.43, "band_gap_eV": 0.0, "states_at_fermi_level_per_eV_per_atom": 0.54, "unenhanced_sommerfeld_coefficient_mJ_per_K2_per_mol_of_atoms": 1.27, "density_g_per_cm3": 5.17, "volume_Å3_per_atom": 22.91, "magnetic_order": "none", "dimensions_of_bonding": 3, "is_polar": false, "nearest_neighbours_Å": {"Ni–Zn": 2.42, "Sr–Zn": 3.15}, "neighbours": {"Sr1": "8 Zn (4 at 3.19, 2 at 3.39 and 2 at 3.76 Å) and 4 Ni at 3.50 Å", "Sr2": "8 Zn at 3.15 to 3.57 Å, 3 Ni (2 at 3.20 and 1 at 3.26 Å) and 1 Sr at 3.49 Å", "Ni": "4 Zn (1 at 2.42, 2 at 2.44 and 1 at 2.49 Å) and 5 Sr (2 at 3.20, 1 at 3.26 and 2 at 3.50 Å)", "Zn1": "3 Ni (2 at 2.44 and 1 at 2.49 Å), 2 Zn at 2.83 Å and 6 Sr at 3.16 to 3.76 Å", "Zn2": "1 Ni at 2.42 Å, 2 Zn at 2.61 Å and 6 Sr at 3.15 to 3.39 Å"}, "lowest_mixture_of_other_formulas": [{"formula": "SrNi2Zn3", "space_group": "Cmcm", "share_of_atoms": 0.667, "formation_energy_eV_per_atom": -0.267, "structure_is_from": "OQMD"}, {"formula": "SrZn", "space_group": "Pnma", "share_of_atoms": 0.222, "formation_energy_eV_per_atom": -0.201, "structure_is_from": "the Materials Project"}, {"formula": "Sr", "share_of_atoms": 0.111}], "energy_above_that_mixture_meV_per_atom": 79}, "structure": {"cell": {"a": 11.342, "b": 4.196, "c": 9.284, "beta": 111.04}, "sites": [["Sr", "2a", 0, 0, 0], ["Sr", "4i", 0.3919, 0, 0.3104], ["Ni", "4i", 0.3233, 0, 0.698], ["Zn", "4i", 0.1646, 0, 0.4311], ["Zn", "4i", 0.2741, 0, 0.9312]], "relaxed_in": "r²SCAN", "before_relaxation": {"source": "a calculated one from the Alexandria database", "space_group": "C2/m", "cell": {"a": 11.409, "b": 4.245, "c": 9.366, "beta": 111.07}, "sites": [["Sr", "2a", 0, 0, 0], ["Sr", "4i", 0.3878, 0, 0.3103], ["Ni", "4i", 0.3275, 0, 0.6991], ["Zn", "4i", 0.1584, 0, 0.4314], ["Zn", "4i", 0.2759, 0, 0.9314]]}}, "notes_on_the_results": {"notes": ["No lower state came from starting with parallel or opposed spins."]}, "run_times": {"relaxation_and_ground_state": ["The learned potential PET-OMat, first guess at the structure, which DFT may not use (9 atoms): 10 s on 4 vCPUs (AMD EPYC).", "r²SCAN single point, 4 runs (9 atoms): from 19 s (180 k-points, light settings) to 32 s (48 k-points, spin-polarised) on 4 vCPUs (Intel Xeon), summing to 93 s.", "r²SCAN single point, 9 runs: from 7 s (9 atoms, 180 k-points, spin-polarised, light settings) to 27 s (18 atoms, 90 k-points, spin-polarised, light settings) on 16 vCPUs, summing to 1.9 min.", "r²SCAN relaxation (9 atoms, 240 k-points, 6 steps): 14 s on 16 vCPUs (AMD EPYC).", "r²SCAN single point with band energies (9 atoms, 240 k-points, bands at 314 k-points): 20 s on 16 vCPUs (AMD EPYC).", "Together these used 47 vCPU-minutes."]}}